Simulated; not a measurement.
{"formula": "Hf2SeS2", "space_group": "Immm", "property": "band gap", "method": {"name": "HSE06, without phonons or spin–orbit coupling", "program": "dft", "known_error": "In our tests HSE06 closed several narrow gaps, of up to 0.3 eV, and an optical one of 0.75 eV. A zero can also be false where the real crystal has a lower symmetry."}, "notes": ["The calculation keeps the crystal's symmetry, so it could miss a gap that needs orbitals or charges to order, or atoms to pair."], "values": {"band_gap_eV": 0.0}, "structure": {"cell": {"a": 3.679, "b": 5.043, "c": 11.198}, "sites": [["Hf", "4i", 0, 0, 0.1734], ["Se", "2b", 0, 0.5, 0.5], ["S", "4j", 0.5, 0, 0.3352]], "relaxed_in": "r²SCAN", "starting_structure": "a calculated one from the Alexandria database"}, "ground_state": {"method": "r²SCAN", "program": "dft", "energy_above_hull_meV_per_atom": 97, "band_gap_eV": 0.0, "band_gap_with_spin_orbit_eV": 0.0, "magnetic_order": "none"}, "run_times": {"this_property": ["HSE06 single point with band energies (5 atoms, 144 k-points, bands at 8 k-points): 17 s on 16 vCPUs (AMD EPYC)."]}}